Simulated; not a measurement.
{"series": "The ions of ZrClₙ(OiPr), in the gas", "what_changes": "the number of Cl ligands, n", "about": "These values are gathered from the members' own records, and the series may have further members that aren't given here. A pair of members is compared in the methods that have both. The methods disagree on it if two put it in opposite orders, each by more than any stated margin, and it's otherwise too close to tell if one is within that margin. Signs are counted likewise. A percentage is null where the mean size is within the margin. Agreement between methods doesn't show that they're right.", "quantities": [{"quantity": "the vertical ionisation energy, in eV", "methods_and_checks": ["Single points in PySCF, in a triple-zeta basis with diffuse functions (quadruple zeta for CCSD(T)), on ωB97X-D3(BJ) structures, with a shared spin–orbit shift and, unless the value is vertical, zero-point energy. A member may never have been made. The check that follows covers only the members that are marked as within it. On 24 measured vertical ionisation energies of transition metals' compounds (d⁰ and d¹⁰ halides and oxides, metallocenes and two carbonyls), ωB97M-V is off by a mean of 0.22 eV (2.3%), which passes the limit of 5% that was set beforehand, as do its trends."], "members": [{"member": "Zr(OiPr)", "note": "In the reference determinant of B2GP-PLYP-D3(BJ), Zr(OiPr) is a mixture of spins (⟨S²⟩ is 0.95, against 0.75 for a pure doublet), which makes B2GP-PLYP-D3(BJ) less sure.", "ωB97M-V": 5.95, "PBE0-D3(BJ)": 5.69, "r²SCAN-D4": 5.66, "B2GP-PLYP-D3(BJ)": 5.82, "CCSD(T)": 6.07}, {"member": "ZrCl2(OiPr)", "ωB97M-V": 7.25, "PBE0-D3(BJ)": 7.23, "r²SCAN-D4": 7.18, "B2GP-PLYP-D3(BJ)": 7.18, "CCSD(T)": 7.25}, {"member": "ZrCl3(OiPr)", "ωB97M-V": 11.0, "PBE0-D3(BJ)": 10.55, "r²SCAN-D4": 10.19, "B2GP-PLYP-D3(BJ)": 11.13}], "agreement": {"margin": 0.05, "all methods": {"on_each_member's_sign": {"agree": 3, "disagree": 0}, "on_each_pair's_order": {"agree": 3, "disagree": 0}}, "PBE0-D3(BJ) against ωB97M-V": {"on_each_member's_sign": {"agree": 3, "disagree": 0}, "on_each_pair's_order": {"agree": 3, "disagree": 0}, "mean_difference": -0.243, "mean_absolute_difference_as_percent_of_the_mean_size": 3.0, "mean_absolute_difference_in_changes_between_members_as_percent_of_their_mean_size": 8.5}, "r²SCAN-D4 against ωB97M-V": {"on_each_member's_sign": {"agree": 3, "disagree": 0}, "on_each_pair's_order": {"agree": 3, "disagree": 0}, "mean_difference": -0.39, "mean_absolute_difference_as_percent_of_the_mean_size": 4.8, "mean_absolute_difference_in_changes_between_members_as_percent_of_their_mean_size": 14.7}, "B2GP-PLYP-D3(BJ) against ωB97M-V": {"on_each_member's_sign": {"agree": 3, "disagree": 0}, "on_each_pair's_order": {"agree": 3, "disagree": 0}, "mean_difference": -0.0233, "mean_absolute_difference_as_percent_of_the_mean_size": 1.4, "mean_absolute_difference_in_changes_between_members_as_percent_of_their_mean_size": 5.1}, "CCSD(T) against ωB97M-V": {"on_each_member's_sign": {"agree": 2, "disagree": 0}, "on_each_pair's_order": {"agree": 1, "disagree": 0}, "mean_difference": 0.06, "mean_absolute_difference_as_percent_of_the_mean_size": 0.9, "mean_absolute_difference_in_changes_between_members_as_percent_of_their_mean_size": 9.2}}}, {"quantity": "the adiabatic ionisation energy, in eV", "methods_and_checks": ["Single points in PySCF, in a triple-zeta basis with diffuse functions (quadruple zeta for CCSD(T)), on ωB97X-D3(BJ) structures, with a shared spin–orbit shift and, unless the value is vertical, zero-point energy. A member may never have been made. Each ion has the lowest form that any start reached. Other isomers weren't searched for, and may lie lower. The check that follows covers only the members that are marked as within it. On 23 measured adiabatic ionisation energies of transition metals' compounds (small oxides, carbonyls, Cp compounds and three monofluorides), ωB97M-V is off by a mean of 0.22 eV (2.9%), which passes the limit of 5% that was set beforehand, as do its trends."], "members": [{"member": "Zr(OiPr)", "note": "In the reference determinant of B2GP-PLYP-D3(BJ), Zr(OiPr) is a mixture of spins (⟨S²⟩ is 0.95, against 0.75 for a pure doublet), which makes B2GP-PLYP-D3(BJ) less sure.", "ωB97M-V": 5.9, "PBE0-D3(BJ)": 5.63, "r²SCAN-D4": 5.61, "B2GP-PLYP-D3(BJ)": 5.76, "CCSD(T)": 6.01}, {"member": "ZrCl2(OiPr)", "ωB97M-V": 7.01, "PBE0-D3(BJ)": 6.94, "r²SCAN-D4": 6.91, "B2GP-PLYP-D3(BJ)": 6.93, "CCSD(T)": 7.01}, {"member": "ZrCl3(OiPr)", "ωB97M-V": 10.1, "PBE0-D3(BJ)": 9.92, "r²SCAN-D4": 9.78, "B2GP-PLYP-D3(BJ)": 10.15}], "agreement": {"margin": 0.05, "all methods": {"on_each_member's_sign": {"agree": 3, "disagree": 0}, "on_each_pair's_order": {"agree": 3, "disagree": 0}}, "PBE0-D3(BJ) against ωB97M-V": {"on_each_member's_sign": {"agree": 3, "disagree": 0}, "on_each_pair's_order": {"agree": 3, "disagree": 0}, "mean_difference": -0.173, "mean_absolute_difference_as_percent_of_the_mean_size": 2.3, "mean_absolute_difference_in_changes_between_members_as_percent_of_their_mean_size": 4.8}, "r²SCAN-D4 against ωB97M-V": {"on_each_member's_sign": {"agree": 3, "disagree": 0}, "on_each_pair's_order": {"agree": 3, "disagree": 0}, "mean_difference": -0.237, "mean_absolute_difference_as_percent_of_the_mean_size": 3.1, "mean_absolute_difference_in_changes_between_members_as_percent_of_their_mean_size": 5.2}, "B2GP-PLYP-D3(BJ) against ωB97M-V": {"on_each_member's_sign": {"agree": 3, "disagree": 0}, "on_each_pair's_order": {"agree": 3, "disagree": 0}, "mean_difference": -0.0567, "mean_absolute_difference_as_percent_of_the_mean_size": 1.2, "mean_absolute_difference_in_changes_between_members_as_percent_of_their_mean_size": 4.5}, "CCSD(T) against ωB97M-V": {"on_each_member's_sign": {"agree": 2, "disagree": 0}, "on_each_pair's_order": {"agree": 1, "disagree": 0}, "mean_difference": 0.055, "mean_absolute_difference_as_percent_of_the_mean_size": 0.9, "mean_absolute_difference_in_changes_between_members_as_percent_of_their_mean_size": 9.9}}}, {"quantity": "the adiabatic electron affinity, in eV", "methods_and_checks": ["Single points in PySCF, in a triple-zeta basis with diffuse functions (quadruple zeta for CCSD(T)), on ωB97X-D3(BJ) structures, with a shared spin–orbit shift and, unless the value is vertical, zero-point energy. A member may never have been made. Each ion has the lowest form that any start reached. Other isomers weren't searched for, and may lie lower. The check that follows covers only the members that are marked as within it. On 36 measured adiabatic electron affinities of transition metals' compounds (mostly oxides and carbonyls, with only two halides), ωB97M-V is off by a mean of 0.20 eV (9.8%), which passes the limit of 12% that was set beforehand, as do its trends."], "members": [{"member": "Zr(OiPr)", "note": "In the reference determinant of B2GP-PLYP-D3(BJ), Zr(OiPr) is a mixture of spins (⟨S²⟩ is 0.95, against 0.75 for a pure doublet), which makes B2GP-PLYP-D3(BJ) less sure. In the reference determinant of B2GP-PLYP-D3(BJ), Zr(OiPr)⁻ is a mixture of spins (⟨S²⟩ is 2.30, against 2.00 for a pure triplet), which makes B2GP-PLYP-D3(BJ) less sure.", "ωB97M-V": 0.33, "PBE0-D3(BJ)": 0.52, "r²SCAN-D4": 0.51, "B2GP-PLYP-D3(BJ)": 0.22, "CCSD(T)": 0.33}, {"member": "ZrCl2(OiPr)", "ωB97M-V": 0.94, "PBE0-D3(BJ)": 0.78, "r²SCAN-D4": 0.73, "B2GP-PLYP-D3(BJ)": 0.9, "CCSD(T)": 1.02}, {"member": "ZrCl3(OiPr)", "ωB97M-V": 1.02, "PBE0-D3(BJ)": 0.94, "r²SCAN-D4": 0.92, "B2GP-PLYP-D3(BJ)": 0.86}], "agreement": {"margin": 0.05, "all methods": {"on_each_member's_sign": {"agree": 3, "disagree": 0}, "on_each_pair's_order": {"agree": 2, "disagree": 0, "too_close_to_tell": 1}}, "PBE0-D3(BJ) against ωB97M-V": {"on_each_member's_sign": {"agree": 3, "disagree": 0}, "on_each_pair's_order": {"agree": 3, "disagree": 0}, "mean_difference": -0.0167, "mean_absolute_difference_as_percent_of_the_mean_size": 18.8, "mean_absolute_difference_in_changes_between_members_as_percent_of_their_mean_size": 50.7}, "r²SCAN-D4 against ωB97M-V": {"on_each_member's_sign": {"agree": 3, "disagree": 0}, "on_each_pair's_order": {"agree": 3, "disagree": 0}, "mean_difference": -0.0433, "mean_absolute_difference_as_percent_of_the_mean_size": 21.4, "mean_absolute_difference_in_changes_between_members_as_percent_of_their_mean_size": 56.5}, "B2GP-PLYP-D3(BJ) against ωB97M-V": {"on_each_member's_sign": {"agree": 3, "disagree": 0}, "on_each_pair's_order": {"agree": 2, "disagree": 0, "too_close_to_tell": 1}, "mean_difference": -0.103, "mean_absolute_difference_as_percent_of_the_mean_size": 13.5, "mean_absolute_difference_in_changes_between_members_as_percent_of_their_mean_size": 17.4}, "CCSD(T) against ωB97M-V": {"on_each_member's_sign": {"agree": 2, "disagree": 0}, "on_each_pair's_order": {"agree": 1, "disagree": 0}, "mean_difference": 0.04, "mean_absolute_difference_as_percent_of_the_mean_size": 6.3, "mean_absolute_difference_in_changes_between_members_as_percent_of_their_mean_size": 13.1}}}, {"quantity": "the peak of the total cross section for ionisation by electrons, in Å²", "methods_and_checks": ["The binary-encounter-Bethe (BEB) model, on PySCF's Hartree–Fock orbitals with its threshold moved to DFT's ionisation energy, or on G₀W₀'s levels from ωB97X-D3(BJ). Both have core potentials beyond Ne. On 1 measured peak cross section of a transition metal's compound, BEB on Hartree–Fock's levels is off by 0.30 Å² (2.0%), but that is too few to judge."], "members": [{"member": "Zr(OiPr)", "note": "In the reference determinant of B2GP-PLYP-D3(BJ), Zr(OiPr) is a mixture of spins (⟨S²⟩ is 0.95, against 0.75 for a pure doublet), which makes B2GP-PLYP-D3(BJ) less sure.", "BEB on Hartree–Fock's levels": 15.0, "BEB on G₀W₀'s levels": 17.5}, {"member": "ZrCl2(OiPr)", "BEB on Hartree–Fock's levels": 19.2, "BEB on G₀W₀'s levels": 21.9}, {"member": "ZrCl3(OiPr)", "BEB on Hartree–Fock's levels": 21.5, "BEB on G₀W₀'s levels": 24.3}], "agreement": {"BEB on G₀W₀'s levels against BEB on Hartree–Fock's levels": {"on_each_member's_sign": {"agree": 3, "disagree": 0}, "on_each_pair's_order": {"agree": 3, "disagree": 0}, "mean_difference": 2.67, "mean_absolute_difference_as_percent_of_the_mean_size": 14.4, "mean_absolute_difference_in_changes_between_members_as_percent_of_their_mean_size": 4.6}}}, {"quantity": "the mean static electronic polarisability, in Å³", "methods_and_checks": ["ωB97M-V without its VV10 term, in PySCF, with all electrons in x2c-TZVPPall and diffuse functions. The polarisability is the electronic part alone, from the dipole in small static fields. The check that follows covers only the members that are marked as within it. On 16 measured polarisabilities (of hydrides, halides, three metallocenes and OsO4), ωB97M-V is off by a mean of 0.31 Å³ (3.6%), which passes the limit of 6% that was set beforehand, as do its trends."], "members": [{"member": "Zr(OiPr)", "note": "In the reference determinant of B2GP-PLYP-D3(BJ), Zr(OiPr) is a mixture of spins (⟨S²⟩ is 0.95, against 0.75 for a pure doublet), which makes B2GP-PLYP-D3(BJ) less sure.", "ωB97M-V": 23.7}, {"member": "ZrCl2(OiPr)", "ωB97M-V": 17.4}, {"member": "ZrCl3(OiPr)", "ωB97M-V": 18.6}]}]}